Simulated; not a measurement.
{"formula": "AgTeO3", "space_group": "P2_1/m", "property": "point defect", "of": {"defect": "O vacancy", "site": ["O", "4f", 0.2626, 0.0639, 0.7224]}, "method": {"name": "r²SCAN supercell at one k-point, searched from several starting structures in PBEsol, corrected for its size, and set against HSE06's band edges", "program": "VASP 6.6.1, with our DFT code for the band edges and the permittivity, and pydefect 0.10.1 for the correction", "known_error": "Seven anion vacancies' levels were 0.6 eV from measured ones on average; formation energies were 0.5 eV off for Schottky and Frenkel pairs, nearly all in halides, and a like calculation of neutral oxygen vacancies was 0.8 eV off."}, "notes": ["The remaining notes are on the crystal's structure and ground state.", "r²SCAN puts Cu's and Ag's filled d levels too high, so such a compound's gap is typically 0.8 to 1.5 eV too narrow, and can close."], "caution": "Some of these results are doubtful; see the notes after them.", "values": {"host_band_gap_eV": 2.69, "stable_charges": [0, -2], "transition_levels": [{"charges": "0/-2", "above_valence_band_eV": 1.76, "below_conduction_band_eV": 0.93}], "formation_energy_with_fermi_level_at_valence_band_top_eV": {"0": 1.1, "-1": 3.36, "-2": 4.62}, "formation_energy_with_fermi_level_in_mid_gap_eV": 1.1, "growth_for_these_energies": {"chemical_potentials_from_elements_at_0_K_eV": {"O": -0.81}, "in_equilibrium_with": ["solid TeO₂ from the Materials Project", "solid Ag₁₃O₆Te (structure by analogy)"]}, "capture_of_a_carrier": {"charge_before": -1, "captures": "electron", "zero_phonon_line_eV": 1.43, "relaxation_energy_eV": 1.06, "mean_phonon_energy_meV": 46, "huang_rhys_factor": null, "classical_barrier_to_nonradiative_capture_eV": 0.03, "emission_peak_if_radiative_eV": null, "emission_width_at_300_K_eV": null}}, "structure": {"cell": {"a": 5.484, "b": 7.414, "c": 6.94, "beta": 101.42}, "sites": [["Ag", "2a", 0, 0, 0], ["Ag", "2e", 0.4301, 0.25, 0.1775], ["Te", "2c", 0, 0, 0.5], ["Te", "2e", 0.5171, 0.25, 0.6816], ["O", "2e", 0.6614, 0.25, 0.9448], ["O", "2e", 0.9021, 0.25, 0.4367], ["O", "4f", 0.2271, 0.0108, 0.3253], ["O", "4f", 0.2626, 0.0639, 0.7224]], "relaxed_in": "r²SCAN", "starting_structure": "a calculated one from the Materials Project"}, "ground_state": {"method": "r²SCAN", "program": "our DFT code", "energy_above_hull_meV_per_atom": 0, "magnetic_order": "none"}, "notes_on_the_results": {"notes": ["Charges from +2 to −2 were calculated, in a supercell of 80 atoms whose images lie 10.9 Å apart. There, at one mean-value k-point, away from Γ, VASP relaxed 16 defect structures with PBEsol, and then, with r²SCAN, the best at each charge that the defect held. A relaxation stops, often at its first step in the second functional, once it is predicted to gain under 4 meV more in the first or 8 meV in the second, and that gain is counted. One that runs out of steps may have up to 50 meV left. The size correction (after Kumagai and Oba) uses a static permittivity taken as 9 to 36 by axis. In our DFT code's perturbation theory with r²SCAN a polar vibration is too near zero in frequency to fix the permittivity, and that vibration is taken as real and very soft. Of three sites it is on the one that is lowest at a charge of 0, by 0.08 and 0.74 eV in PBEsol. Its other charges were started only there, and on another site its levels may differ. Of the four sites that O has, only three were calculated.", "Aligned by the mean electrostatic potential, HSE06's valence-band top lies 0.77 eV below r²SCAN's, and its conduction-band bottom 0.25 eV above r²SCAN's, whose gap is 1.67 eV with the supercell's settings. These values leave out spin–orbit coupling, which narrows the ground state's gap by 0.02 eV. Unless it is said below, a deep level stays put while those edges move, so its depth changes by that edge's shift.", "The level (0/−2) takes more than one electron at once (negative U), and there the charge −1 lies 0.50 eV higher.", "At a charge of 0, its 2 nearest Te (at first 1.95 to 2.02 Å away) move by up to 0.3 Å outwards and 0.2 Å inwards. At a charge of −2, its 2 nearest Te (at first 1.95 to 2.02 Å away) move by up to 0.1 Å outwards and 0.1 Å inwards.", "By these energies the crystal can't form from O₂ at 1000 K and 1 bar (−1.10 eV for O), so the growth that needs the least of that gas is taken, whether or not it is the best.", "At a charge of −1 the defect can capture an electron from the conduction-band bottom, which frees 1.43 eV. The atoms then move, by 10.0 amu^½ Å in mass-weighted distance, and give 1.06 eV to phonons, so the emission peaks at 0.37 eV. Of that relaxation, 0.22 eV is the correction for the cell's size, mostly for the ions' polarisation beyond it. The motion and its forces are only those within the cell. By the forces that set off that motion, the phonons' mean energy is 46 meV, and so the Huang–Rhys factor is 23. That makes the band 0.52 eV wide at half its height in the cold, and 0.62 eV at 300 K. The two states' parabolas cross 0.03 eV up, which is the classical barrier to capture without light. Any error in HSE06's gap passes into these energies. This capture is at the level (−1/−2), 1.26 eV above the valence-band top and 1.43 eV below the conduction-band bottom. That isn't among the levels above, since the state at a charge of −1 misses being stable by 0.50 eV where it comes nearest. In that state, with one unpaired electron and 59% of the atoms' spin on one Te and three O, its 2 nearest Te (at first 1.95 to 2.02 Å away) move by up to 0.2 Å outwards and 0.1 Å inwards. Stiff modes rule the phonons' mean energy, and far softer ones the atoms' motion, so that Huang–Rhys factor can't be trusted. By these energies so much of what the capture frees goes to phonons that it would hardly give light, so its peak and width are only for information. In our tests in GaN, this method's emission peaks were 0.15 to 0.9 eV too low.", "With the Fermi level less than 0.38 eV below the conduction-band bottom its energy is below zero, so it would form until it had pushed the Fermi level back.", "HSE06 often makes so wide a gap too narrow, by a few tenths of an eV or, in the widest, by over 2 eV, so levels may lie further from one edge or both than is given, and one just inside the true gap may be missed. The edges' error also passes into the formation energies of charged states, and of those with a shallow or localised carrier.", "Another form of this crystal is 3 meV per atom lower, so this one may be unstable to a distortion that this supercell can't hold."]}, "run_times": {"this_property": ["Our DFT code, r²SCAN single point (20 atoms, 36 k-points): 17 s on 4 vCPUs (AMD EPYC).", "Our DFT code, HSE06 single point with band energies (20 atoms, 45 k-points, bands at 1 k-point): 1.9 min on 16 vCPUs (AMD EPYC).", "Our DFT code, r²SCAN single point with band energies (20 atoms, 72 k-points, bands at 4 k-points): 20 s on 4 vCPUs (AMD EPYC).", "Our DFT code, r²SCAN DFPT Γ-point phonons, permittivity and Born charges with their ground state (20 atoms, 60 k-points, further k-points of its own for the field's response): 1.9 min on 16 vCPUs (AMD EPYC).", "Our DFT code, r²SCAN DFPT Γ-point phonons with their ground state (20 atoms, 224 k-points): 2.6 min on 16 vCPUs (AMD EPYC).", "pydefect, finite-size charge corrections, 15 runs: 2 to 3 s each on 4 vCPUs, summing to 37 s.", "Its runs, timed or not, include those on the perfect crystal, and any on an element, but not those behind its hull of competing phases."]}}